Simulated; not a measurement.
{"step": "CH2CH* → C2H2* + H*", "face": "ε-TaN(10-11)", "about": "Part of a network of reactions for the thermal atomic layer deposition of TaN on itself. The slab was cut from the crystal at rev-vdW-DF2's lattice (a = 5.210, c = 2.913 Å), and is 9.2 Å thick, with its lowest 58% of atoms held and N outermost. In rev-vdW-DF2 it had the lowest surface energy of 12 endings with the film's own formula, of 4 low-index faces that aren't polar, each in its smallest cell. In rev-vdW-DF2's tests of this slab with Cl, CO and an adatom, a finer k-mesh than the energies' moved an energy of adsorption by up to 0.02 eV (0.7%), a wider cell (where the site was the same) by 0.006 eV (0.3%), and more held layers by 0.03 eV (1.1%), where the percentages are of those energies' mean size. Vibrations are taken on a rigid slab, so by the reduced mass the stretch of a bond to one of its N, other than H's, can be a quarter or more too low. The film is taken to be this form of the crystal, though it may grow in another, or be amorphous.", "method": "Plane-wave PAW DFT in our DFT code. rev-vdW-DF2 made the structures and vibrations, from starts that learned potentials proposed, and r²SCAN+rVV10, optB88-vdW and RPBE are single points on those structures. optB88-vdW is close kin to rev-vdW-DF2, so their agreement shows little, and RPBE has no dispersion, so it binds large fragments too weakly. A star marks what is adsorbed. Each fragment is alone in its cell on a clean face, where a film that grows is crowded and rough. Energies are electronic, with no zero-point energy unless they say so. The slab is Ta48N48, with its lowest 56 atoms held, in a cell of 1.12 nm² by 25 Å, with a dipole correction. Its k-mesh is 2×2 shifted for structures and 3×3 shifted for energies, which are extrapolated from a Gaussian smearing of 0.2 eV. Each energy had a search for lower electronic states. rev-vdW-DF2's also tested for a magnet, and the other methods have spin only where it found one. Wavenumbers are with the slab held still, so by the reduced mass the stretch of a bond to one of its atoms is too low, by up to about half where that atom is much the lighter. Reactants and products are each at their lowest found, and apart, from runs that aren't among those timed here. Atoms count as bonded within 1.22 times the sum of their covalent radii plus 0.1 Å, and hollows of different stacking aren't told apart.", "search": "The learned potential PET-MAD began 18 scans and 40 guesses with the bonds half made, and refined the lowest, which it also tried at 24 other places. Another learned potential climbed from 32 copies of the lowest tops. DFT tried 3 of the lowest paths, and a lower one may exist. Moves between sites and conformers are taken to be faster than the step. One calculator jumped between all these structures, which is the likely cause of any warning on its trajectory's energy.", "known_errors": ["Against 15 barriers of small molecules on Ru, Rh, Ir and NiAl, derived from measurements (three are those of functionals that match molecular beams, one of them RPBE), the mean absolute error was 0.41 eV (46% of the mean size) in rev-vdW-DF2, 0.50 (55%) in r²SCAN+rVV10, 0.35 (39%) in optB88-vdW and 0.16 (18%) in RPBE. On average rev-vdW-DF2 put the 7 from the gas 0.56 eV (77%) too low, the 5 splittings on the surface 0.29 eV (31%) too low and the 3 recombinations 0.28 eV (22%) too high. In rev-vdW-DF2, 29 differences between them of over 0.2 eV (0.87 on average) were 58% off, and 86% had the right sign. So rev-vdW-DF2 missed our pass mark (0.2 eV and 25%, with differences under 50% off and 85% right in sign). RPBE met it. Trends between faces are barely tested. No measured case had a halogen, a precursor or a large ligand, or was on Mo or a silicide.", "A random 162 steps were searched again on PET-MAD alone, about three times as hard and from another seed. In rev-vdW-DF2 its top was over 0.1 eV lower (about 14% of a typical barrier) in 24, and that much higher in 11. Only 10 of the lower ones were converged saddles that lead to the products, and those were at most 0.5 eV lower.", "As a test of the program alone, VASP made r²SCAN+rVV10 single points on the same structures for 1099 steps of smaller fragments without spin. Its barriers differed from our DFT code's by a mean 0.004 eV (0.6% of their mean size), and by at most 0.03."], "outcome": "The top is a saddle that was converged on DFT's forces, with a negative curvature along its mode. DFT relaxations from its two sides gave the structures before and after it. Those could stop at 0.05 eV/Å, so either may be a shelf and no true minimum.", "top_above_the_reactants_eV": {"rev-vdW-DF2": 0.38, "r²SCAN+rVV10": 0.44, "optB88-vdW": 0.33, "RPBE": 0.32, "range": "0.12 eV, 33% of their mean size (0.11 eV without RPBE)"}, "reaction_energy_eV": {"rev-vdW-DF2": -0.9, "r²SCAN+rVV10": -0.91, "optB88-vdW": -0.94, "RPBE": -0.94, "range": "0.04 eV, 4% of their mean size (0.04 eV without RPBE)", "signs": "agree"}, "rates": {"about": "By transition-state theory, at kT/h over the highest in free energy of the top and the two sides, with no tunnelling, diffusion or count of equivalent paths. Where two fragments meet, a constant is per site, and is to be multiplied by both coverages. The adsorbate's atoms vibrate harmonically on a rigid slab, with imaginary modes and those under 50 cm⁻¹ raised to that, which understates the entropy of what is loosely bound.", "°C": [200, 300, 400], "forward": {"rev-vdW-DF2_zero_point_change_to_the_top_eV": -0.09, "rev-vdW-DF2_prefactor_over_the_top_at_300_°C_per_s": "1.4e+13", "log10_rate_constant_per_s": {"rev-vdW-DF2": [9.9, 10.6, 11.0], "r²SCAN+rVV10": [9.3, 10.0, 10.6], "optB88-vdW": [10.5, 11.0, 11.4], "RPBE": [10.6, 11.1, 11.5], "range": [1.3, 1.1, 0.9], "range_without_RPBE": [1.2, 1.0, 0.8]}}, "backward": {"rev-vdW-DF2_zero_point_change_to_the_top_eV": -0.03, "rev-vdW-DF2_prefactor_over_the_top_at_300_°C_per_s": "1.5e+13", "log10_rate_constant_per_s": {"rev-vdW-DF2": [-0.3, 2.1, 3.8], "r²SCAN+rVV10": [-0.9, 1.6, 3.3], "optB88-vdW": [-0.1, 2.3, 4.0], "RPBE": [0.0, 2.4, 4.0], "range": [0.9, 0.8, 0.7], "range_without_RPBE": [0.8, 0.7, 0.7]}}}, "in_rev-vdW-DF2": {"apart": {"CH2CH*": "C to 3 Ta; C to 2 Ta; H to 1 Ta", "C2H2*": "C to 2 Ta; C to 3 Ta", "H*": "H to 2 Ta"}, "along_the_path": {"before": {"eV_against_the_top_on_the_structures_mesh": -0.3, "parting_C3–H5_Å": 1.18, "bonded": "C to 3 Ta; C to 2 Ta; H to 1 Ta"}, "top": {"eV_against_the_top_on_the_structures_mesh": 0.0, "parting_C3–H5_Å": 1.74, "bonded": "C to 2 Ta (×2); H to 1 Ta"}, "after": {"eV_against_the_top_on_the_structures_mesh": -0.06, "parting_C3–H5_Å": 2.28, "bonded": "C to 2 Ta (×2); H to 1 Ta"}}, "at_the_top": {"bonds_to_the_slab_Å": {"C1–Ta(s)": [2.21, 2.39], "C3–Ta(s)": [2.27, 2.3], "H5–Ta(s)": [1.81]}, "own_bonds_Å": {"C1–H2": 1.1, "C1–C3": 1.4, "C3–H4": 1.09}, "bader_charge_e": -1.29, "bader_charges_e": {"C1": -0.63, "H2": 0.04, "C3": -0.49, "H4": 0.06, "H5": -0.26}, "work_function_eV": {"clean": 4.28, "with_it": 4.25}, "d_band_centre_of_the_bonded_atoms_when_clean_eV": 0.94, "largest_move_of_a_slab_atom_Å": 0.19, "wavenumbers_cm-1": "567i 139 314 378 450 524 770 804 915 1008 1148 1229 1707 2934 3033", "structure_Å": "C1 0.00 0.00 0.69; H2 0.65 -0.28 1.54; C3 -1.28 0.51 0.96; H4 -1.74 0.48 1.95; H5 -1.18 2.24 1.17; Ta(s) 0.99 -0.55 -1.21; Ta(s) -0.39 2.07 -0.44; Ta(s) -2.47 -0.45 -0.75"}}, "run_times": ["a search for a fragment's poses with the learned potential PET-MAD (101 atoms): 204 s on 16 vCPUs (Intel Xeon).", "a search for a step's saddles with the learned potential PET-MAD (101 atoms): 1,252 s on 16 vCPUs (Intel Xeon).", "rev-vdW-DF2 search for a saddle and its ends in our DFT code, with the learned potential PET-MAD choosing the steps (101 atoms): 1,327 s on 16 vCPUs (Intel Xeon).", "rev-vdW-DF2 relaxation of a slab in our DFT code (96 atoms): 72 s on 16 vCPUs (AMD EPYC).", "rev-vdW-DF2 single point on a slab in our DFT code, with a search for lower electronic states, 3 runs (96 to 101 atoms): 51 to 1,028 s each on 16 vCPUs (AMD EPYC, Intel Xeon).", "r²SCAN+rVV10 single point on a slab in our DFT code, with a search for lower electronic states, 2 runs (96 to 101 atoms): 514 to 749 s each on 16 vCPUs (Intel Xeon).", "optB88-vdW single point on a slab in our DFT code, with a search for lower electronic states, 2 runs (96 to 101 atoms): 78 to 162 s each on 16 vCPUs (AMD EPYC).", "RPBE single point on a slab in our DFT code, with a search for lower electronic states, 2 runs (96 to 101 atoms): 77 to 153 s each on 16 vCPUs (AMD EPYC, Intel Xeon).", "searches for saddles and their ends with a learned potential, and not DFT (101 atoms): 19 s on one shared H100.", "rev-vdW-DF2 force constants of an adsorbate by finite differences in our DFT code (101 atoms): 688 s on 16 vCPUs (AMD EPYC)."]}